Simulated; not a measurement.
{"material": "amorphous Hf₇₃Ta₂₇ oxide", "family": "amorphous high-κ oxides", "design": {"base": "Hf", "second": "Ta", "second_percent": 27, "third": null, "third_percent": 0, "fourth": null, "fourth_percent": 0, "nitrogen": 0}, "nominal_atomic_percent": {"Hf": 23.29, "O": 68.1, "Ta": 8.61}, "method": "One cell of this glass, which learned potentials quenched from the melt and DFT then relaxed. One cell's values scatter about the glass's. Springs kept the hot anions from pairing. So fast a quench leaves more disorder than a real glass has, and the composition may really crystallise or unmix. VASP then calculated the cells in r²SCAN+rVV10 at one k-point, without spin. A cell counts as relaxed if no force is over 0.15 eV/Å. A learned potential proposes how the ions follow a strain or a field, and directions in which it slides are pinned. That can leave one cell's modulus a fifth too high. The moduli are Voigt's averages, an upper bound. Neighbours are counted within 1.32 times the cation's usual distance to its three nearest anions, and their means are over the cations. The mean bond length averages each kind of bond's median. The formation energy is from the elements' crystals and molecules, whose runs had their own cutoff and k-meshes, with no correction. The electrons' responses are plain r²SCAN's. The spectrum is of independent electrons on a finer mesh, with the empty bands raised by HSE06's shift. Tauc's line is fitted where α is 30,000 to 200,000 per cm, and no gap is given where it ends well below the cells' lowest transitions. The index is at 633 nm, from ε∞ in a finite field, with that spectrum's dispersion.", "check_against_measurements": {"summary": "Against measurements on dense films and bulk glasses of oxides and oxynitrides, this method's mean error, and its root-mean-square error in a change, were: density 1% low and 5% (45 cases); Young's modulus 18% low and 21% (29 cases); index 1% high and 3% (34 cases); dielectric constant κ 3% low and 37% (76 cases); Tauc gap 13% low and 23% (31 cases, and 1 with no value). Over amorphous materials of all sorts, they were 1% high and 2% for 50 bond lengths, and 1% high and 13% for 53 coordination numbers. No formation energy or thermal conductivity was compared.", "properties": {"density": {"bar": "met", "least_change_taken_as_resolved": "12%"}, "Young's modulus": {"bar": "missed, with an error in a change of 21% (23% among films), against a bar of 11% and 64% for predicting no change", "least_change_taken_as_resolved": "26%"}, "refractive index": {"bar": "missed, with an error in a change of 4.1% among films, against a bar of 3.5% and 19% for predicting no change", "least_change_taken_as_resolved": "7%"}, "dielectric constant κ": {"bar": "missed, with an error in a change of 37% (45% among films), against a bar of 15% and 90% for predicting no change", "least_change_taken_as_resolved": "57%"}, "Tauc gap": {"bar": "missed, with an error in a change of 23%, against a bar of 9% and 39% for predicting no change", "least_change_taken_as_resolved": "26%"}, "mean bond length": {"bar": "missed, with an error in a change of 2.7% among films, against a bar of 2% and 22% for predicting no change", "least_change_taken_as_resolved": "4%"}, "mean coordination number": {"bar": "missed, with an error in a change of 13% (15% among films), against a bar of 10% and 69% for predicting no change", "least_change_taken_as_resolved": "17%"}}}, "atoms_in_the_cell": {"Hf": 23, "O": 66, "Ta": 8}, "density_g_per_cm3": 9.616, "youngs_modulus_gpa": 161.961, "mean_coordination": 6.613, "mean_bond_length_angstrom": 2.098, "formation_energy_ev_per_atom": -3.54, "static_dielectric_constant": 21.892, "refractive_index": 2.177, "tauc_gap_ev": 4.846, "bulk_modulus_gpa": 142.741, "shear_modulus_gpa": 61.775, "electronic_dielectric_constant": 4.578, "hse06_gap_between_levels_at_gamma_ev": 4.727, "failures": [], "structure_from_the_learned_potential": {"cubic_cell_side_angstrom": 10.491, "positions_angstrom": {"Hf": [[8.816, 9.971, 4.056], [5.423, 6.077, 5.46], [5.683, 0.239, 3.069], [0.175, 4.142, 1.974], [7.877, 5.159, 0.17], [0.878, 1.156, 2.072], [0.864, 2.282, 5.748], [3.704, 5.849, 0.846], [3.488, 9.059, 1.249], [3.207, 3.153, 3.605], [0.808, 6.33, 9.915], [8.653, 4.588, 7.383], [3.396, 8.035, 8.41], [5.745, 0.252, 9.867], [5.791, 9.111, 6.139], [8.538, 2.763, 4.346], [2.236, 5.32, 6.334], [8.982, 8.893, 0.832], [10.121, 7.576, 6.996], [5.522, 2.762, 5.727], [3.07, 0.022, 5.156], [8.577, 1.995, 10.353], [6.111, 3.412, 1.937]], "O": [[10.403, 7.942, 10.455], [5.13, 10.237, 1.238], [2.004, 10.303, 1.2], [5.039, 6.746, 9.373], [4.472, 4.335, 4.944], [5.559, 7.903, 4.383], [6.12, 7.271, 6.96], [7.581, 1.057, 3.587], [3.771, 9.064, 6.582], [4.822, 2.046, 2.824], [6.721, 1.618, 0.686], [8.131, 3.46, 1.36], [9.833, 0.153, 10.071], [8.793, 6.21, 6.14], [3.501, 4.491, 9.586], [9.544, 8.283, 4.981], [9.84, 10.115, 2.321], [7.176, 6.193, 4.258], [9.684, 3.597, 5.955], [5.89, 4.231, 10.248], [1.664, 6.866, 7.818], [0.708, 6.442, 5.489], [9.645, 0.975, 5.249], [9.95, 9.718, 7.379], [7.352, 9.426, 10.225], [7.678, 9.863, 5.919], [1.653, 9.031, 4.562], [7.168, 9.22, 2.751], [4.241, 4.461, 2.206], [8.451, 3.602, 9.186], [1.804, 9.303, 8.657], [6.494, 4.595, 6.705], [2.656, 7.318, 10.25], [7.493, 2.153, 6.218], [7.531, 1.033, 8.671], [9.227, 4.643, 3.524], [6.718, 5.456, 1.88], [2.772, 7.344, 2.299], [9.835, 5.305, 0.502], [1.723, 3.998, 4.765], [10.021, 1.736, 7.713], [6.665, 3.441, 3.969], [1.927, 2.963, 2.081], [6.016, 9.426, 8.152], [1.692, 1.744, 9.362], [4.164, 9.305, 9.78], [7.251, 5.765, 8.727], [1.745, 0.731, 6.74], [7.646, 7.214, 0.3], [0.44, 6.38, 3.048], [3.62, 2.064, 5.375], [4.045, 5.816, 7.247], [10.055, 5.746, 8.28], [5.312, 0.397, 5.198], [1.781, 1.265, 4.026], [8.663, 7.393, 2.591], [10.362, 2.434, 0.769], [1.753, 5.229, 0.899], [8.504, 7.944, 8.188], [3.853, 9.834, 3.335], [1.943, 3.521, 7.294], [3.271, 6.527, 4.944], [4.718, 3.232, 7.617], [4.337, 1.595, 9.434], [10.18, 2.453, 3.274], [5.056, 7.415, 1.582]], "Ta": [[8.512, 0.708, 7.091], [1.871, 7.333, 3.932], [0.699, 0.253, 8.596], [9.266, 6.409, 4.201], [6.618, 7.272, 2.685], [6.903, 7.839, 8.997], [3.114, 2.823, 8.782], [5.416, 4.959, 8.503]]}}, "structure_relaxed_by_dft": {"cubic_cell_side_angstrom": 10.45, "positions_angstrom": {"Hf": [[8.794, 9.921, 4.042], [5.414, 6.055, 5.435], [5.666, 0.229, 3.043], [0.214, 4.144, 2.006], [7.863, 5.137, 0.181], [0.878, 1.148, 2.046], [0.844, 2.279, 5.675], [3.717, 5.825, 0.838], [3.473, 9.011, 1.205], [3.199, 3.141, 3.576], [0.816, 6.282, 9.887], [8.62, 4.554, 7.368], [3.4, 7.949, 8.346], [5.714, 0.26, 9.816], [5.771, 9.091, 6.105], [8.491, 2.76, 4.313], [2.245, 5.289, 6.272], [8.955, 8.881, 0.819], [10.089, 7.544, 6.981], [5.487, 2.735, 5.696], [3.057, 0.019, 5.132], [8.538, 1.983, 10.336], [6.074, 3.397, 1.916]], "O": [[10.362, 7.901, 10.398], [5.079, 10.221, 1.221], [1.992, 10.254, 1.151], [5.024, 6.699, 9.359], [4.402, 4.332, 4.976], [5.57, 7.89, 4.354], [6.062, 7.25, 6.952], [7.555, 1.058, 3.558], [3.756, 9.034, 6.557], [4.804, 2.035, 2.831], [6.672, 1.618, 0.702], [8.093, 3.44, 1.383], [9.783, 0.145, 10.038], [8.761, 6.171, 6.133], [3.462, 4.479, 9.536], [9.521, 8.246, 4.981], [9.825, 10.075, 2.314], [7.167, 6.163, 4.247], [9.643, 3.575, 5.922], [5.849, 4.209, 10.236], [1.655, 6.828, 7.775], [0.704, 6.407, 5.455], [9.601, 0.961, 5.231], [9.912, 9.668, 7.354], [7.299, 9.395, 10.205], [7.651, 9.818, 5.862], [1.611, 9.023, 4.559], [7.162, 9.199, 2.697], [4.226, 4.457, 2.225], [8.407, 3.589, 9.175], [1.835, 9.262, 8.629], [6.468, 4.572, 6.681], [2.656, 7.285, 10.205], [7.453, 2.144, 6.196], [7.49, 1.047, 8.658], [9.183, 4.618, 3.506], [6.705, 5.434, 1.886], [2.77, 7.317, 2.282], [9.81, 5.274, 0.527], [1.689, 4.004, 4.688], [9.969, 1.733, 7.678], [6.608, 3.452, 3.978], [1.942, 2.935, 2.044], [6.045, 9.444, 8.083], [1.626, 1.774, 9.345], [4.212, 9.216, 9.706], [7.219, 5.736, 8.698], [1.73, 0.738, 6.733], [7.616, 7.188, 0.309], [0.45, 6.347, 3.033], [3.568, 2.061, 5.366], [4.028, 5.802, 7.236], [10.011, 5.709, 8.269], [5.291, 0.421, 5.18], [1.787, 1.249, 3.986], [8.655, 7.376, 2.583], [10.302, 2.435, 0.801], [1.769, 5.203, 0.916], [8.457, 7.904, 8.151], [3.838, 9.775, 3.331], [1.923, 3.51, 7.232], [3.275, 6.539, 4.929], [4.699, 3.204, 7.589], [4.274, 1.576, 9.403], [10.183, 2.445, 3.311], [5.047, 7.395, 1.57]], "Ta": [[8.469, 0.702, 7.07], [1.868, 7.33, 3.913], [0.714, 0.239, 8.55], [9.236, 6.379, 4.195], [6.612, 7.25, 2.661], [6.852, 7.818, 8.966], [3.06, 2.808, 8.733], [5.395, 4.917, 8.465]]}}, "run_times": ["melt and quench on the learned potential PET-MAD-S 1.6 (with VASP's single points, to correct its pressure), 5 runs (97 atoms): 5,917 to 6,650 s each on 4 vCPUs (AMD EPYC).", "r²SCAN+rVV10 relaxation in VASP, 6 runs (97 to 104 atoms): 406 to 1,076 s each on 16 vCPUs (AMD EPYC).", "r²SCAN response to a field in VASP, 4 runs (97 to 104 atoms): 1,819 to 2,866 s each on 16 vCPUs (AMD EPYC).", "r²SCAN+rVV10 force constants in VASP, 4 runs (97 to 104 atoms): 488 to 870 s each on 16 vCPUs (AMD EPYC, Intel Xeon).", "r²SCAN+rVV10 elastic constants in VASP, 6 runs (97 to 104 atoms): 968 to 1,805 s each on 16 vCPUs (AMD EPYC).", "HSE06 levels in VASP, 4 runs (97 to 104 atoms): 205 to 533 s each on 16 vCPUs (AMD EPYC).", "r²SCAN optical spectrum in VASP, 4 runs (97 to 104 atoms): 461 to 1,309 s each on 16 vCPUs (AMD EPYC, Intel Xeon).", "melt and quench on the learned potential PET-MAD-S 1.6 (104 atoms): 5,096 s on 4 vCPUs (Intel Xeon)."]}